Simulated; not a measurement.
{"formula": "Kr", "space_group": "P6_3/mmc", "property": "refractive index and optical absorption", "method": {"name": "r²SCAN+rVV10 by independent particles, moved to HSE06's gap, without excitons, local fields, phonons or spin–orbit coupling", "program": "dft", "known_error": "In our tests on three crystals of molecules or rare-gas atoms the refractive index was 6 to 9% too high, partly because their relaxed cells are denser than the measured ones."}, "notes": ["The onsets rest on HSE06's gap, which is too narrow in such crystals, and leave out excitons, which lower a real edge and so take back much of that error, or reverse it. In our two tests, that gap lay 0.3 and 0.4 eV above the measured edge of absorption.", "The remaining notes are on the crystal's structure and ground state.", "In a crystal of molecules, the gap in r²SCAN+rVV10 was typically 35 to 45% narrower than by G₀W₀ in our tests."], "caution": "Some of these results are doubtful; see the notes after them.", "values": {"refractive_index_at_long_wavelengths": 1.44, "electronic_permittivity": 2.08, "refractive_index_at_589_nm": 1.45, "birefringence_at_long_wavelengths": 0.0, "birefringence_at_589_nm": 0.0, "abbe_number": 75, "onset_of_direct_absorption_at_1_per_μm_eV": 8.69, "onset_above_band_gap_eV": 0.01, "onset_of_direct_absorption_at_10_per_μm_eV": 9.25, "direct_absorption_at_589_nm_per_μm": 0, "efficiency_of_an_ideal_solar_cell_0.5_μm_thick_by_direct_absorption_percent": 0.0}, "measured": ["Measured on Kr (solid, Fm-3m): electronic permittivity 1.8.", "Measured on Kr (solid, Fm-3m): electronic permittivity 1.88 (low-frequency optical dielectric constant of bulk solid).", "Measured on Kr (solid, Fm-3m): refractive index 1.346 (at 546.1 nm, solid at the triple point).", "Measured on Kr (solid, Fm-3m): refractive index 1.367 (at 589 nm, 67 K)."], "structure": {"cell": {"a": 3.944, "c": 6.439}, "sites": [["Kr", "2c", "1/3", "2/3", 0.25]], "relaxed_in": "r²SCAN+rVV10", "starting_structure": "a measured one from the Crystallography Open Database"}, "ground_state": {"method": "r²SCAN+rVV10", "program": "dft", "energy_above_hull_meV_per_atom": 0, "magnetic_order": "none"}, "notes_on_the_results": {"notes": ["Every transition is moved up by 0.74 eV, which makes the least direct gap 8.68 eV, as in HSE06. That is also its band gap.", "The transition across r²SCAN+rVV10's least direct gap, at Γ, is allowed: its Kane energy 2|p|²/m is 9.99 eV, as a mean over polarisations. That is summed over the 3 transitions within about 0.03 eV of the lowest.", "Up to 16 eV, the mean ε₂, smoothed by 0.1 eV, has peaks of 3.0 at 12.2 eV, 4.1 at 13.6 eV, 3.9 at 14.6 eV and 3.4 at 15.7 eV.", "Spin–orbit coupling, which is left out, narrows the least direct gap by 0.24 eV, and may move the onsets by as much."]}, "run_times": {"this_property": ["HSE06 single point with band energies (2 atoms, 75 k-points, bands at 4 k-points): 6 s on 16 vCPUs (Intel Xeon).", "r²SCAN+rVV10 single point with independent-particle optics (2 atoms, 245 k-points, 28 bands, k·p interpolation between the k-points): 24 s on 4 vCPUs (Intel Xeon).", "r²SCAN+rVV10 single point with independent-particle optics (2 atoms, 245 k-points, 1 k-point for the optics, 12 empty bands): 5 s on 4 vCPUs (Intel Xeon).", "Together these used 3.5 vCPU-minutes."]}}